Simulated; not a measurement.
{"formula": "CsSnCl3", "space_group": "Pm-3m", "property": "the gap and the moments in HISS, a hybrid with two range separations", "method": {"name": "a middle-range hybrid, starting from the crystal as relaxed in r²SCAN+rVV10", "program": "dft", "run_in": "HISS", "in_general": "HISS has exact exchange only at middle range (Lucero et al., 2012). Spin–orbit coupling and zero-point motion are left out. Allowing for those, in our tests it usually beat HSE06 in main-group semiconductors above 1.5 eV (tetrahedral ones mostly within 0.3), copper and silver halides, and wide-gap ionic crystals, though there it stays too narrow. Narrower gaps were too wide, and transition-metal oxides' by up to 3 eV. The DFT code gives the levels and the moments, and our own scripts find the band edges among them.", "caveats": ["The authors of HISS fitted its three parameters partly to the band gaps of a small set of solids, and this crystal may have been among them."]}, "notes": ["The DFT code calculated the crystal as relaxed in r²SCAN+rVV10, with no atom moved, in HISS, which has exact exchange only at middle range, on PBE: at most 36%, where two electrons are 0.8 Å apart, and none where they meet or are far apart."], "structure": {"cell": {"a": 5.521}, "sites": [["Cs", "1a", 0, 0, 0], ["Sn", "1b", 0.5, 0.5, 0.5], ["Cl", "3c", 0, 0.5, 0.5]], "relaxed_in": "r²SCAN+rVV10", "starting_structure": "a calculated one from the Materials Project"}, "values": {"band_gap_by_HISS_in_eV": 1.34, "excess_of_the_least_direct_gap_over_the_band_gap_by_HISS_in_eV": 0}, "notes_on_the_results": {"notes": ["Band gap (HISS): 1.34 eV, direct, at R. r²SCAN+rVV10's own gap is 0.81 eV, and direct."]}, "run_times": {"this_calculation": ["HISS single point with band energies (5 atoms, 5×5×5 k-mesh, bands at 1 k-point): 32 s on 16 vCPUs (AMD EPYC)."]}}